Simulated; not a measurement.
{"formula": "AgBiSe2", "space_group": "I4_1/amd", "property": "band gap", "method": {"name": "HSE06, without phonons or spin–orbit coupling, but for the values that name the coupling", "program": "dft", "known_error": "In our tests on 80 compounds of Cu or Ag, HSE06 missed the measured gap by 0.35 eV on average, and was usually too narrow."}, "notes": ["HSE06's band edges were sought on its k-mesh, at points where the ground state's bands lie at or near their edges, and where its own levels pointed to a narrower gap. So a place that symmetry doesn't fix is usually taken from those bands, and is only rough.", "The change that spin–orbit coupling makes to the gap is from HSE06 made self-consistent with it.", "Coordinates of k are in the reciprocal axes of the conventional cell."], "caution": "Some of these results are doubtful; see the notes after them.", "values": {"band_gap_eV": 0.39, "gap_type": "direct", "valence_top_at": "near k = (0.54, 0.46, 0.24)", "conduction_bottom_at": "near k = (0.54, 0.46, 0.24)", "least_direct_gap_eV": 0.39, "band_gap_with_spin_orbit_eV": 0.0}, "measured": ["Measured on AgBiSe2 (P-3m1): band gap 0.6 eV (at an unstated temperature)."], "structure": {"origin_choice": 2, "cell": {"a": 5.792, "c": 11.713}, "sites": [["Ag", "4a", 0, 0.75, 0.125], ["Bi", "4b", 0, 0.25, 0.375], ["Se", "8e", 0, 0.25, 0.124]], "relaxed_in": "r²SCAN+rVV10", "starting_structure": "a calculated one from the Materials Project"}, "ground_state": {"method": "r²SCAN+rVV10", "program": "dft", "energy_above_hull_meV_per_atom": 46, "band_gap_eV": 0.07, "band_gap_with_spin_orbit_eV": 0.0, "magnetic_order": "none"}, "notes_on_the_results": {"notes": ["With the coupling, any gap is under 0.05 eV.", "The remaining notes are on the crystal's structure and ground state.", "The crystal lies 46 meV per atom above another structure of this formula, one from the Materials Project in space group R-3m.", "Spin–orbit coupling takes the ground state's density of states at the Fermi level from 0.00 to 0.04 per eV per atom."]}, "run_times": {"this_property": ["HSE06 single point with band energies, 4 runs (8 atoms, 75 k-points): from 20 s (bands at 7 k-points) to 24 s (bands at 9 k-points) on 16 vCPUs, summing to 84 s.", "HSE06 single point (8 atoms, 75 k-points): 16 s on 16 vCPUs (AMD EPYC).", "HSE06+SOC single point with band energies, 2 runs (8 atoms, 75 k-points): 3.2 min (bands at 9 k-points) and 4.8 min (bands at 4 k-points) on 32 vCPUs (Intel Xeon).", "Together these used 4.7 vCPU-hours."]}}